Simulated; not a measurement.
{"formula": "BaIrGa4", "space_group": "Pmma", "property": "plasma frequency and Fermi velocity", "method": {"name": "r²SCAN", "program": "The DFT code and BoltzTraP2 26.3.1", "known_error": "In our tests on 28 metals, its plasma frequencies missed the measured ones by 13% in the median and were mostly too high, most of all in the magnets Fe and FeSn, at 1.7 and 2.6 times the measured."}, "notes": ["BoltzTraP2 interpolated the bands from 2448 irreducible k-points. The sums over the Fermi surface are at 300 K, without spin–orbit coupling. The plasma frequency is Drude's, unscreened. All electrons are taken to have one mean free path λ, which isn't calculated. Correlations that make electrons heavier are left out."], "values": {"plasma_frequency_eV": 3.68, "rms_fermi_velocity_1e5_m_per_s": 5.79, "resistivity_times_mean_free_path_1e-16_ohm_m2": 22.2, "lowest_plasma_frequency_eV": 2.93, "highest_plasma_frequency_eV": 4.3, "resistivity_times_mean_free_path_along_best_axis_1e-16_ohm_m2": 17.1, "resistivity_times_mean_free_path_along_worst_axis_1e-16_ohm_m2": 31.0}, "structure": {"cell": {"a": 7.914, "b": 4.156, "c": 7.746}, "sites": [["Ba", "2e", 0.25, 0, 0.3948], ["Ir", "2e", 0.25, 0, 0.8312], ["Ga", "2a", 0, 0, 0], ["Ga", "2f", 0.25, 0.5, 0.0607], ["Ga", "4j", 0.0704, 0.5, 0.7345]], "relaxed_in": "r²SCAN", "starting_structure": "a calculated one, made by putting other elements into a structure from the Materials Project or the Crystallography Open Database and relaxing it with the learned potential PET-OMat"}, "ground_state": {"method": "r²SCAN", "program": "dft", "energy_above_hull_meV_per_atom": 36, "magnetic_order": "none"}, "notes_on_the_results": {"notes": ["The plasma frequency is 4.30 eV along b, 3.68 along a and 2.93 along c, with a root mean square of 3.68. On their own k-mesh, these sums have 0.33 states per eV and atom at the Fermi level.", "The resistivity times λ is 17.1 × 10⁻¹⁶ Ω m² along b, 22.6 along a and 31.0 along c, with a harmonic mean of 22.2."]}, "run_times": {"this_property": ["r²SCAN single point with band energies, 10 runs (12 atoms, 192 k-points): from 10 s (bands at 63 k-points) to 48 s (bands at 1,224 k-points) on 16 vCPUs (AMD EPYC), summing to 4.4 min.", "BoltzTraP2, band interpolation and Boltzmann transport, 5 runs (12 atoms, 7 bands): from 5 s (63 irreducible k-points) to 46 s (2,448 irreducible k-points) on 4 vCPUs (AMD EPYC), summing to 72 s.", "Together these used 75 vCPU-minutes."]}}